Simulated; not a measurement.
{"formula": "Sr6CdZr(BO3)6", "space_group": "R-3", "property": "spin–orbit splittings at the band edges", "method": {"name": "r²SCAN with spin–orbit coupling", "program": "dft", "known_error": "In our tests on 11 semiconductors with no atom heavier than tellurium, r²SCAN's split-off energies were typically 5% under the measured ones (in Carrier and Wei, arXiv:cond-mat/0403409), while its gaps are usually too narrow, and its spin splittings have had only one test against measurement (Sakano et al., arXiv:1205.3005)."}, "notes": ["The bands, and so the gap, were made self-consistent with spin–orbit coupling, with no atom moved.", "The crystal has an inversion, which with time reversal keeps every level twofold, so no band's spins are split.", "Coordinates of k are in the reciprocal axes of the conventional cell.", "The remaining notes are on the crystal's structure and ground state.", "The gap in r²SCAN is typically 20 to 30% too narrow, by our tests."], "caution": "Some of these results are doubtful; see the notes after them.", "values": {"r²SCAN_gap_without_the_coupling_eV": 4.76, "r²SCAN_gap_with_the_coupling_eV": 4.75, "valence_top_at": "zone-boundary point k = (0, 1, 0.5)", "conduction_bottom_at": "Γ", "valence_spin_splitting_meV": 0, "valence_spin_splitting_coefficient_α_eV_Å": 0, "conduction_spin_splitting_meV": 0, "conduction_spin_splitting_coefficient_α_eV_Å": 0}, "structure": {"cell": {"a": 12.232, "c": 9.343}, "sites": [["Sr", "18f", 0.0346, 0.4669, 0.3131], ["Cd", "3a", 0, 0, 0], ["Zr", "3b", 0, 0, 0.5], ["B", "18f", 0.0602, 0.1954, 0.2358], ["O", "18f", 0.0087, 0.265, 0.188], ["O", "18f", 0.0315, 0.8667, 0.1527], ["O", "18f", 0.0456, 0.1605, 0.381]], "relaxed_in": "r²SCAN", "starting_structure": "a calculated one from the Materials Cloud three-dimensional crystals database, as copied in the data set Massive Atomic Diversity"}, "ground_state": {"method": "r²SCAN", "program": "dft", "energy_above_hull_meV_per_atom": 0, "magnetic_order": "none"}, "notes_on_the_results": {"notes": ["Without the coupling, the conduction edge at Γ has three levels within 222 meV. With it, the second pair of levels there lies 203 meV higher than the first, and the third 248 meV higher. The closest fit to one threefold level has a split-off energy of 62 meV. That doesn't count as a value, since unrelated levels can fit an energy so far under their spread by chance.", "Without the coupling, the valence edge isn't a threefold level that lies clear of the other bands, so it gets no split-off energy."]}, "run_times": {"this_property": ["r²SCAN+SOC single point with band energies (32 atoms, 3×3×3 k-mesh, with a search for the band edges over many further k-points): 20 s on 16 vCPUs (AMD EPYC)."]}}